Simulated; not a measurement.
{"formula": "Tl4Zn3F10", "space_group": "I4/mmm", "property": "effective masses", "method": {"name": "r²SCAN without spin–orbit coupling or phonons, as the bare bands' conductivity masses, averaged over each edge's carriers at 300 K", "program": "The DFT code and BoltzTraP2 26.3.1", "known_error": "Without spin–orbit coupling, masses in compounds of Tl, Pb, Bi, Po or At can be far off, and in our tests on two lead chalcogenides were about four times the measured ones or more."}, "notes": ["A carrier's mass is the harmonic mean over directions.", "The distance to the next band is the least at one k-point, among the states within 0.1 eV of the edge.", "Spin–orbit coupling on its heavy atoms can change the masses markedly.", "Values are capped at 50 mₑ. A heavier mass is only rough, and the interpolation's noise can make it far too light.", "Coordinates of k are in the reciprocal axes of the conventional cell.", "The remaining notes are on the crystal's structure and ground state.", "Without spin–orbit coupling, the gap in r²SCAN of a halide of Tl or Pb is typically about 10% too narrow.", "With spin–orbit coupling a gap in r²SCAN is usually too narrow, so it needn't be nearer the real one than the gap without."], "structure": {"cell": {"a": 4.113, "c": 30.446}, "sites": [["Tl", "4e", 0, 0, 0.2967], ["Tl", "4e", 0, 0, 0.4322], ["Zn", "2a", 0, 0, 0], ["Zn", "4e", 0, 0, 0.1355], ["F", "4c", 0, 0.5, 0], ["F", "4e", 0, 0, 0.0677], ["F", "4e", 0, 0, 0.2008], ["F", "8g", 0, 0.5, 0.1359]], "relaxed_in": "r²SCAN", "starting_structure": "a calculated one from the Alexandria database"}, "values": {"electron_mass_mₑ": 0.76, "electron_masses_by_direction_mₑ": {"in the ab plane": 0.56, "along c": 2.6}, "electron_density_of_states_mass_mₑ": 1.9, "effective_density_of_conduction_states_at_300_K_per_cm3": 6.6e+19, "conduction_bottom_at": "near k = (0.46, 0, 0.99)", "distance_to_the_next_conduction_band_eV": 0.02, "hole_mass_mₑ": 2.1, "hole_masses_by_direction_mₑ": {"in the ab plane": 1.4, "along c": "over 50"}, "hole_density_of_states_mass_mₑ": 4.4, "effective_density_of_valence_states_at_300_K_per_cm3": 2.3e+20, "valence_top_at": "near k = (0.46, 0, 0.99)", "distance_to_the_next_valence_band_eV": 0.0}, "ground_state": {"method": "r²SCAN", "program": "dft", "energy_above_hull_meV_per_atom": 0, "magnetic_order": "none"}, "notes_on_the_results": {"notes": ["Holes, whose edge lies at a point near k = (0.46, 0, 0.99): 1.40 mₑ in the ab plane and over 1100 along c, with a harmonic mean of 2.10. Their density-of-states mass, with all bands and valleys, is 4.35 mₑ. At the edge's own wavevector, the next band lies 0.05 eV lower. Among the states within 0.1 eV of the edge, that vertical distance falls to zero."]}, "run_times": {"this_property": ["r²SCAN single point with band energies, 2 runs (17 atoms, 49 k-points): 9 s (bands at 1 k-point) and 14 s (bands at 30 k-points) on 4 vCPUs (Intel Xeon).", "r²SCAN single point with band energies, 5 runs (17 atoms, 49 k-points): from 7 s (bands at 137 k-points) to 30 s (bands at 320 k-points) on 16 vCPUs (AMD EPYC), summing to 77 s.", "BoltzTraP2, band interpolation and Boltzmann transport (17 atoms, 6 bands, 538 irreducible k-points): 15 s on 4 vCPUs (AMD EPYC).", "Together these used 23 vCPU-minutes."]}}